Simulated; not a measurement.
{"formula": "YVN2", "space_group": "P6_3/mmc", "property": "electric field gradients and quadrupole couplings", "method": {"name": "r²SCAN", "program": "dft", "known_error": "In our tests on 74 crystals, none a known magnet or with a U, 83 quadrupole couplings lay typically 10% from the measured ones, but small ones can be far off, and in four salts with nearly degenerate d orbitals Fe's Mössbauer splittings were mostly 1.6 to 3 times too large."}, "notes": ["The gradients are for atoms at rest. Vzz is the tensor's principal value of largest size. A coupling is the size of eQVzz/h, for the isotope's tabulated quadrupole moment Q (Stone, IAEA, INDC(NDS)-0833, 2021).", "The gradients are those of the magnetic state, whose order, uneven filling of the orbitals or slight distortion can give a site a gradient or an asymmetry that the structure's symmetry forbids. Where it makes a site's atoms differ, the largest is given. An NQR line leaves out the hyperfine field of that order, which would split it.", "The remaining notes are on the crystal's structure and ground state.", "A non-collinear magnetic order, of which none was calculated, may be lower.", "r²SCAN can choose the wrong magnetic order, or give one to a crystal that really has none."], "caution": "Some of these results are doubtful; see the notes after them.", "structure": {"cell": {"a": 3.114, "c": 10.699}, "sites": [["Y", "2a", 0, 0, 0], ["V", "2c", "1/3", "2/3", 0.25], ["N", "4f", "1/3", "2/3", 0.6378]], "relaxed_in": "r²SCAN", "starting_structure": "a guess, made by putting other elements into a structure that a learned potential had relaxed, and scaling its cell"}, "values": {"sites": {"Y": {"Vzz_1e21_V_per_m2": -5.9, "asymmetry": 0.02}, "V": {"Vzz_1e21_V_per_m2": 2.19, "asymmetry": 0.94, "Vzz_axis": "at right angles to c", "isotope": "51V", "quadrupole_coupling_size_MHz": 2.75, "highest_NQR_line_MHz": 0.534}, "N": {"Vzz_1e21_V_per_m2": -1.14, "asymmetry": 0.04, "isotope": "14N", "quadrupole_coupling_size_MHz": 0.563, "highest_NQR_line_MHz": 0.428}}}, "ground_state": {"method": "r²SCAN", "program": "dft", "energy_above_hull_meV_per_atom": 282, "magnetic_order": "antiferromagnetic"}, "notes_on_the_results": {"notes": ["By Löwdin's projections, V's d orbitals hold 3.62 electrons, and dxy + dx²−y² − (dxz + dyz)/2 − dz² is +0.12, with z along the axis of Vzz. These counts move charge from anions to cations, so they compare only between sites with like neighbours, and to about 0.03 electron. A positive imbalance makes Vzz more positive, but uneven p orbitals, which aren't counted, often outweigh it.", "Where the asymmetry is near 1, Vzz's sign and axis say little.", "The remaining notes are on the crystal's structure and ground state.", "Calculated moments can open a gap as narrow as this crystal's in one that is really a metal, as r²SCAN's do in TaSe₂, though a real gap may also be wider."]}, "run_times": {"this_property": ["r²SCAN single point with electric field gradients (32 atoms, 320 k-points, spin-polarised): 76 s on 16 vCPUs (AMD EPYC).", "r²SCAN single point (32 atoms, 320 k-points, spin-polarised): 94 s on 16 vCPUs (AMD EPYC).", "Together these used 45 vCPU-minutes."]}}